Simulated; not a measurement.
{"material": "amorphous Al₅₈Sc₂₂Si₂₀ oxide", "family": "amorphous high-κ oxides", "design": {"base": "Al", "second": "Si", "second_percent": 20, "third": "Sc", "third_percent": 22, "fourth": null, "fourth_percent": 0, "nitrogen": 0}, "nominal_atomic_percent": {"Al": 22.31, "O": 61.54, "Sc": 8.46, "Si": 7.69}, "method": "One cell of this glass, which learned potentials quenched from the melt and DFT then relaxed. One cell's values scatter about the glass's. Springs kept the hot anions from pairing. So fast a quench leaves more disorder than a real glass has, and the composition may really crystallise or unmix. VASP then calculated the cells in r²SCAN+rVV10 at one k-point, without spin. A learned potential proposes how the ions follow a strain or a field, and directions in which it slides are pinned. That can leave one cell's modulus a fifth too high. The moduli are Voigt's averages, an upper bound. Neighbours are counted within 1.32 times the cation's usual distance to its three nearest anions, and their means are over the cations. The mean bond length averages each kind of bond's median. The formation energy is from the elements' crystals and molecules, with no correction. The electrons' responses are plain r²SCAN's. The spectrum is of independent electrons on a finer mesh, with the empty bands raised by HSE06's shift. Tauc's line is fitted where α is 30,000 to 200,000 per cm, and no gap is given where it ends well below the cells' lowest transitions. The index is at 633 nm, from ε∞ in a finite field, with that spectrum's dispersion.", "check_against_measurements": {"summary": "Against measurements on dense films and bulk glasses of oxides and oxynitrides, this method's mean error, and its root-mean-square error in a change, were: density 1% low and 5% (45 cases); Young's modulus 18% low and 21% (29 cases); index 1% high and 3% (34 cases); dielectric constant κ 3% low and 37% (76 cases); Tauc gap 13% low and 23% (31 cases, and 1 with no value). Over amorphous materials of all sorts, they were 1% high and 2% for 50 bond lengths, and 1% high and 13% for 53 coordination numbers. No formation energy or thermal conductivity was compared.", "properties": {"density": {"bar": "met", "least_change_taken_as_resolved": "12%"}, "Young's modulus": {"bar": "missed, with an error in a change of 21% (23% among films), against a bar of 11% and 64% for predicting no change", "least_change_taken_as_resolved": "26%"}, "refractive index": {"bar": "missed, with an error in a change of 4.1% among films, against a bar of 3.5% and 19% for predicting no change", "least_change_taken_as_resolved": "7%"}, "dielectric constant κ": {"bar": "missed, with an error in a change of 37% (45% among films), against a bar of 15% and 90% for predicting no change", "least_change_taken_as_resolved": "57%"}, "Tauc gap": {"bar": "missed, with an error in a change of 23%, against a bar of 9% and 39% for predicting no change", "least_change_taken_as_resolved": "26%"}, "mean bond length": {"bar": "missed, with an error in a change of 2.7% among films, against a bar of 2% and 22% for predicting no change", "least_change_taken_as_resolved": "4%"}, "mean coordination number": {"bar": "missed, with an error in a change of 13% (15% among films), against a bar of 10% and 69% for predicting no change", "least_change_taken_as_resolved": "17%"}}}, "atoms_in_the_cell": {"Al": 22, "O": 61, "Sc": 8, "Si": 8}, "density_g_per_cm3": 3.191, "youngs_modulus_gpa": 147.573, "mean_coordination": 4.789, "mean_bond_length_angstrom": 1.862, "formation_energy_ev_per_atom": -3.279, "bulk_modulus_gpa": 113.442, "shear_modulus_gpa": 57.502, "failures": [], "structure_from_the_learned_potential": {"cubic_cell_side_angstrom": 10.377, "positions_angstrom": {"Al": [[4.881, 4.901, 6.657], [4.269, 9.462, 7.255], [9.923, 6.183, 0.766], [9.617, 2.521, 1.89], [7.767, 0.044, 2.045], [8.603, 8.833, 0.146], [8.466, 7.926, 3.13], [1.669, 4.795, 7.09], [1.444, 0.081, 8.326], [0.238, 6.367, 4.973], [8.41, 1.26, 4.575], [8.042, 5.275, 3.443], [4.431, 0.82, 9.831], [5.478, 9.384, 3.129], [4.868, 1.666, 2.361], [4.97, 6.247, 3.521], [8.604, 4.035, 5.878], [9.922, 8.938, 5.839], [1.319, 8.688, 0.02], [7.622, 1.356, 9.31], [3.115, 7.825, 1.701], [3.692, 6.241, 9.444]], "O": [[3.28, 8.113, 6.787], [5.953, 9.029, 7.157], [9.374, 5.154, 4.74], [1.153, 0.14, 10.088], [3.401, 6.263, 2.538], [6.772, 1.349, 5.069], [2.483, 1.997, 4.954], [1.748, 8.857, 1.842], [0.274, 3.17, 0.665], [0.6, 7.409, 6.445], [3.715, 1.258, 1.065], [5.3, 7.109, 9.76], [8.235, 3.92, 2.097], [2.802, 7.533, 0.004], [1.532, 5.226, 5.323], [7.495, 6.784, 4.194], [0.269, 4.133, 7.821], [7.242, 9.261, 3.577], [3.419, 2.429, 9.276], [4.863, 2.72, 3.893], [8.186, 0.25, 0.243], [4.505, 5.27, 4.897], [4.066, 0.368, 6.055], [10.105, 7.854, 0.085], [8.189, 4.6, 7.515], [5.901, 1.831, 9.363], [8.463, 1.499, 2.812], [2.274, 6.161, 8.114], [10.027, 7.902, 4.245], [5.662, 3.057, 1.448], [8.696, 2.722, 9.239], [6.163, 6.22, 6.792], [8.911, 6.407, 2.21], [5.441, 3.167, 6.478], [7.885, 0.353, 7.917], [8.272, 8.552, 6.397], [2.552, 3.756, 2.525], [9.19, 5.388, 9.74], [3.414, 4.928, 0.282], [3.429, 0.06, 8.459], [9.609, 0.001, 4.744], [1.461, 8.629, 8.583], [0.255, 10.06, 7.014], [5.407, 9.716, 9.868], [4.749, 8.446, 1.693], [3.162, 3.996, 6.732], [6.667, 4.753, 10.319], [1.792, 10.003, 4.694], [7.137, 8.236, 0.999], [9.345, 2.466, 5.539], [5.013, 7.918, 4.142], [1.58, 1.668, 7.499], [0.622, 1.354, 2.399], [6.236, 5.391, 2.544], [6.06, 0.407, 2.078], [9.183, 9.232, 2.034], [7.201, 3.941, 4.728], [4.786, 5.076, 8.474], [7.826, 8.194, 8.921], [4.113, 0.197, 3.481], [1.117, 5.794, 1.418]], "Sc": [[0.617, 1.27, 5.814], [6.504, 7.728, 5.542], [6.886, 6.051, 8.706], [3.504, 2.073, 7.312], [1.729, 1.85, 0.729], [3.02, 3.915, 4.487], [4.924, 3.563, 9.875], [0.495, 9.862, 3.048]], "Si": [[3.146, 0.494, 4.724], [7.504, 9.223, 7.689], [2.519, 5.084, 1.638], [5.681, 8.399, 0.309], [9.282, 4.119, 8.717], [6.739, 4.254, 1.469], [1.901, 7.621, 7.434], [6.045, 2.773, 5.023]]}}, "structure_relaxed_by_dft": {"cubic_cell_side_angstrom": 10.387, "positions_angstrom": {"Al": [[4.888, 4.905, 6.664], [4.283, 9.477, 7.278], [9.933, 6.196, 0.772], [9.622, 2.527, 1.91], [7.771, 0.041, 2.043], [8.613, 8.843, 0.141], [8.478, 7.932, 3.14], [1.675, 4.797, 7.094], [1.451, 0.083, 8.335], [0.242, 6.373, 4.981], [8.417, 1.252, 4.578], [8.051, 5.284, 3.448], [4.427, 0.82, 9.849], [5.482, 9.394, 3.126], [4.875, 1.665, 2.367], [4.974, 6.251, 3.521], [8.612, 4.043, 5.88], [9.942, 8.948, 5.844], [1.321, 8.698, 0.021], [7.626, 1.36, 9.318], [3.116, 7.835, 1.705], [3.694, 6.244, 9.449]], "O": [[3.295, 8.126, 6.812], [5.966, 9.045, 7.16], [9.387, 5.16, 4.744], [1.161, 0.142, 10.102], [3.408, 6.27, 2.537], [6.78, 1.343, 5.077], [2.483, 1.992, 4.949], [1.748, 8.868, 1.841], [0.262, 3.17, 0.672], [0.612, 7.424, 6.447], [3.717, 1.263, 1.074], [5.3, 7.111, 9.766], [8.246, 3.918, 2.109], [2.802, 7.536, 0.006], [1.537, 5.234, 5.327], [7.504, 6.79, 4.204], [0.275, 4.141, 7.834], [7.25, 9.269, 3.569], [3.42, 2.429, 9.29], [4.867, 2.718, 3.898], [8.192, 0.249, 0.237], [4.514, 5.273, 4.901], [4.061, 0.363, 6.07], [10.115, 7.867, 0.087], [8.204, 4.614, 7.518], [5.9, 1.827, 9.374], [8.471, 1.493, 2.816], [2.28, 6.164, 8.121], [10.038, 7.909, 4.251], [5.671, 3.056, 1.455], [8.687, 2.735, 9.241], [6.168, 6.224, 6.807], [8.916, 6.416, 2.212], [5.445, 3.171, 6.481], [7.893, 0.361, 7.921], [8.287, 8.564, 6.395], [2.561, 3.76, 2.527], [9.207, 5.397, 9.755], [3.411, 4.931, 0.281], [3.425, 0.064, 8.474], [9.624, 0.002, 4.752], [1.465, 8.638, 8.598], [0.271, 10.067, 7.016], [5.391, 9.72, 9.862], [4.751, 8.458, 1.69], [3.167, 3.998, 6.73], [6.67, 4.763, 10.334], [1.791, 9.998, 4.698], [7.142, 8.247, 0.982], [9.346, 2.471, 5.534], [5.021, 7.924, 4.141], [1.593, 1.668, 7.501], [0.623, 1.372, 2.416], [6.242, 5.393, 2.555], [6.064, 0.407, 2.075], [9.188, 9.242, 2.037], [7.208, 3.947, 4.733], [4.787, 5.072, 8.48], [7.837, 8.206, 8.922], [4.122, 0.197, 3.489], [1.114, 5.803, 1.431]], "Sc": [[0.612, 1.283, 5.831], [6.509, 7.734, 5.55], [6.891, 6.063, 8.713], [3.521, 2.077, 7.325], [1.729, 1.867, 0.726], [3.028, 3.911, 4.494], [4.928, 3.567, 9.896], [0.492, 9.878, 3.046]], "Si": [[3.145, 0.484, 4.732], [7.519, 9.237, 7.688], [2.519, 5.093, 1.641], [5.679, 8.408, 0.302], [9.292, 4.13, 8.727], [6.748, 4.259, 1.475], [1.908, 7.63, 7.447], [6.054, 2.772, 5.026]]}}, "run_times": ["melt and quench on the learned potential PET-MAD-S 1.6, 6 runs (99 to 104 atoms): 4,515 to 9,089 s each on 4 vCPUs (AMD EPYC).", "r²SCAN+rVV10 relaxation in VASP, 6 runs (99 to 104 atoms): 271 to 1,099 s each on 16 vCPUs (AMD EPYC, Intel Xeon).", "r²SCAN response to a field in VASP, 4 runs (99 to 104 atoms): 768 to 1,980 s each on 16 vCPUs (AMD EPYC, Intel Xeon).", "r²SCAN+rVV10 force constants in VASP, 4 runs (99 to 104 atoms): 465 to 578 s each on 16 vCPUs (AMD EPYC, Intel Xeon).", "r²SCAN+rVV10 elastic constants in VASP, 6 runs (99 to 104 atoms): 606 to 1,237 s each on 16 vCPUs (AMD EPYC, Intel Xeon).", "HSE06 levels in VASP, 4 runs (99 to 104 atoms): 117 to 178 s each on 16 vCPUs (AMD EPYC, Intel Xeon).", "r²SCAN optical spectrum in VASP, 4 runs (99 to 104 atoms): 389 to 767 s each on 16 vCPUs (AMD EPYC, Intel Xeon)."]}